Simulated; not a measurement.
{"formula": "Y3Ir2Sn3", "space_group": "Cmcm", "property": "relaxed structure and formation energy", "method": {"name": "r²SCAN", "program": "dft", "known_error": "On alloys and other crystals with few anions or none in our tests, it missed measured formation enthalpies by 0.05 eV per atom and volumes by 1.5% on average. Its competing phases and elements may have used any of our builds. Put on one zero, their energies agreed within 0.13 meV per atom in nine of ten, but about one magnetic run in fifty ended in another state."}, "notes": ["A learned potential took the relaxation's first steps, and DFT finished it. No distortion of lower symmetry was looked for, except any that an order of spins or orbitals brings, so the crystal may be unstable against one.", "The values with spin–orbit coupling rest on a further run, with no atom moved. All the others leave it out.", "The hull is built from a list of measured and predicted phases of these elements, in the same method. Most of those were relaxed by a learned potential and then loosely by DFT, which in a few left the potential's cell as it was.", "In our tests the cohesive energies of 22 transition metals missed by 0.4 eV per atom on average, and a compound carries its elements' errors in proportion.", "The states at the Fermi level are averaged over about 0.1 eV.", "A label such as Y1 counts that element's sites, in the structure's order.", "The formation energy is relative to hcp Y (ferromagnetic in r²SCAN, unlike the real metal; the moments lower that metal by about 40 meV per Y atom), fcc Ir and grey Sn.", "Our list of phases has no other structure of this formula, so none was compared.", "r²SCAN puts grey tin, the reference for Sn, about 0.1 eV per atom too far below white tin, the metal (against the real difference in Mehl et al., arXiv:2010.07168). So a metal's formation energy can be about 0.1 eV too high for each Sn atom, as our fit to measured intermetallics also finds, with a wide scatter. That changes its energy above the hull only where elemental Sn is a competing phase."], "structure": {"cell": {"a": 4.539, "b": 10.795, "c": 15.069}, "sites": [["Y", "4c", 0, 0.1528, 0.25], ["Y", "8f", 0, 0.4256, 0.1109], ["Ir", "8f", 0, 0.2978, 0.6091], ["Sn", "4c", 0, 0.8566, 0.25], ["Sn", "8f", 0, 0.1348, 0.0339]], "relaxed_in": "r²SCAN", "before_relaxation": {"source": "a guess, made by putting other elements into a known structure and scaling its cell", "space_group": "Cmcm", "cell": {"a": 4.519, "b": 10.96, "c": 14.911}, "sites": [["Y", "4c", 0, 0.1424, 0.25], ["Y", "8f", 0, 0.4166, 0.1104], ["Ir", "8f", 0, 0.2984, 0.6017], ["Sn", "4c", 0, 0.8435, 0.25], ["Sn", "8f", 0, 0.124, 0.0354]]}}, "values": {"formation_energy_eV_per_atom": -0.888, "energy_above_hull_meV_per_atom": 12, "cohesive_energy_eV_per_atom": 5.44, "band_gap_eV": 0.0, "states_at_fermi_level_per_eV_per_atom": 0.48, "unenhanced_sommerfeld_coefficient_mJ_per_K2_per_mol_of_atoms": 1.14, "density_g_per_cm3": 9.06, "volume_Å3_per_atom": 23.07, "magnetic_order": "none", "formation_energy_with_spin_orbit_eV_per_atom": -0.883, "band_gap_with_spin_orbit_eV": 0.0, "states_at_fermi_level_with_spin_orbit_per_eV_per_atom": 0.49, "dimensions_of_bonding": 3, "is_polar": false, "nearest_neighbours_Å": {"Ir–Sn": 2.64, "Y–Ir": 2.99}, "neighbours": {"Y1": "4 Ir at 3.15 Å, 5 Sn (2 at 3.16, 1 at 3.20 and 2 at 3.26 Å) and 2 Y at 3.61 Å", "Y2": "4 Ir (1 at 2.99, 2 at 3.31 and 1 at 3.59 Å), 7 Sn at 3.18 to 3.41 Å and 2 Y at 3.61 and 3.71 Å", "Ir": "4 Sn (2 at 2.64, 1 at 2.70 and 1 at 2.78 Å) and 5 Y (1 at 2.99, 2 at 3.15 and 2 at 3.31 Å)", "Sn1": "2 Ir at 2.70 Å (104° apart) and 7 Y (2 at 3.16, 4 at 3.18 and 1 at 3.20 Å)", "Sn2": "3 Ir (2 at 2.64 and 1 at 2.78 Å), 1 Sn at 3.08 Å and 6 Y at 3.22 to 3.41 Å"}, "lowest_mixture_of_other_formulas": [{"formula": "Y2IrSn2", "space_group": "C2/m", "share_of_atoms": 0.625, "formation_energy_eV_per_atom": -0.893, "structure_is_from": "OQMD"}, {"formula": "YIrSn", "space_group": "P-62m", "share_of_atoms": 0.375, "formation_energy_eV_per_atom": -0.91, "structure_is_by_analogy": true}], "energy_above_that_mixture_meV_per_atom": 12}, "notes_on_the_results": {"notes": ["No lower state came from starting with parallel or opposed spins."]}, "run_times": {"relaxation_and_ground_state": ["The learned potential PET-MAD, first guess at the structure, which DFT may not use (16 atoms): 11 s on 4 vCPUs (AMD EPYC).", "r²SCAN single point, 2 runs (16 atoms): 12 s (96 k-points, light settings) and 26 s (30 k-points, spin-polarised) on 4 vCPUs (AMD EPYC).", "r²SCAN single point, 9 runs: from 8 s (16 atoms, 96 k-points, spin-polarised, light settings) to 54 s (32 atoms, 48 k-points, spin-polarised, light settings) on 16 vCPUs, summing to 4.3 min.", "r²SCAN relaxation (16 atoms, 120 k-points, 7 steps): 33 s on 16 vCPUs (Intel Xeon).", "r²SCAN single point with band energies (16 atoms, 180 k-points, bands at 150 k-points): 47 s on 16 vCPUs (Intel Xeon).", "r²SCAN single point with density of states (16 atoms, 54 k-points, 432-point k-mesh for the density of states): 11 s on 16 vCPUs (AMD EPYC).", "r²SCAN+SOC single point with density of states (16 atoms, 54 k-points, 432-point k-mesh for the density of states): 1.9 min on 16 vCPUs (Intel Xeon).", "Together these used 2.1 vCPU-hours."]}}